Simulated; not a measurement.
{"formula": "Zn2Sn2As3N", "space_group": "C2", "property": "dielectric response", "method": {"name": "r²SCAN perturbation theory, at 0 K", "program": "dft", "known_error": "In our tests against measurements, in r²SCAN, electronic permittivities were typically 5% off (81 crystals)."}, "notes": ["HSE06, or a U, can also open a gap in a crystal that is really a metal, and an insulator's response then doesn't apply to it.", "The remaining notes are on the crystal's structure and ground state.", "The ground state's two gaps alone don't show whether spin–orbit coupling has inverted the bands."], "caution": "The crystal's structure or ground state is in some doubt; see the notes after the results.", "values": {"static_permittivity": null, "electronic_permittivity": null, "ionic_permittivity": null, "refractive_index": null, "principal_refractive_indices": null, "birefringence": null, "reflectance_below_the_gap": null, "electronic_polarisability_Å3_per_formula_unit": null, "static_permittivity_tensor": null, "electronic_permittivity_tensor": null, "born_charges_e": null, "infrared_active_frequencies_cm-1": null, "permittivity_that_each_adds": null, "other_optical_frequencies_cm-1": null, "highest_polar_longitudinal_frequency_cm-1": null}, "structure": {"cell": {"a": 12.356, "b": 5.621, "c": 5.576, "beta": 116.45}, "sites": [["Zn", "4c", 0.1066, 0, 0.8103], ["Sn", "4c", 0.1169, 0.4271, 0.3949], ["As", "2a", 0, 0.7284, 0], ["As", "4c", 0.2488, 0.7098, 0.7829], ["N", "2b", 0, 0.2142, 0.5]], "relaxed_in": "r²SCAN", "starting_structure": "a calculated one from the Open Quantum Materials Database"}, "ground_state": {"method": "r²SCAN", "program": "dft", "energy_above_hull_meV_per_atom": 92, "magnetic_order": "none"}, "notes_on_the_results": {"notes": ["No permittivity is given. In r²SCAN the crystal has no gap, so it screens a steady field completely.", "The crystal has no gap in r²SCAN, and a separate run found one of 0.28 eV in HSE06. Band gap in HSE06, with spin–orbit coupling: 0.25 eV, against 0.28 eV without it. With it the least direct gap is 0.27 eV.", "The remaining notes are on the crystal's structure and ground state.", "The ground state's bands, in r²SCAN, touch or overlap only slightly, and that functional can close a real gap."]}}